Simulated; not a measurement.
{"formula": "Y4Pd3Pt", "space_group": "Pm", "property": "electric field gradients and quadrupole couplings", "method": {"name": "r²SCAN", "program": "our DFT code", "known_error": "These runs use's own PAW data, which differ from the ground state's."}, "notes": ["The gradients are for atoms at rest. Vzz is the tensor's principal value of largest size. A coupling is the size of eQVzz/h, for the isotope's tabulated quadrupole moment Q (Stone, IAEA, INDC(NDS)-0833, 2021). A site's number counts its element's sites in the structure's order.", "Spin–orbit coupling is left out, which can move the gradients at and beside Pt. In our tests it moved some heavy elements' by next to nothing, and Bi's in Bi₂Se₃ by over half.", "We haven't compared a gradient at Pt with measurement, so the known error doesn't cover it."], "caution": "Some of these results are doubtful; see the notes after them.", "values": {"sites": {"Y1": {"Vzz_1e21_V_per_m2": 5.31, "asymmetry": 0.44}, "Y2": {"Vzz_1e21_V_per_m2": 4.36, "asymmetry": 0.41}, "Y3": {"Vzz_1e21_V_per_m2": 4.67, "asymmetry": 0.87}, "Y4": {"Vzz_1e21_V_per_m2": -3.78, "asymmetry": 0.83}, "Pd1": {"Vzz_1e21_V_per_m2": -7.8, "asymmetry": 0.33, "isotope": "105Pd", "quadrupole_coupling_size_MHz": 124, "highest_NQR_line_MHz": 36.6}, "Pd2": {"Vzz_1e21_V_per_m2": -6.45, "asymmetry": 0.48, "isotope": "105Pd", "quadrupole_coupling_size_MHz": 103, "highest_NQR_line_MHz": 29.7}, "Pd3": {"Vzz_1e21_V_per_m2": -6.7, "asymmetry": 0.29, "isotope": "105Pd", "quadrupole_coupling_size_MHz": 107, "highest_NQR_line_MHz": 31.6}, "Pt": {"Vzz_1e21_V_per_m2": -18.3, "asymmetry": 0.7, "Vzz_axis": "along b"}}}, "structure": {"cell": {"a": 5.549, "b": 4.559, "c": 7.019, "beta": 90.14}, "sites": [["Y", "1a", 0, 0, 0], ["Y", "1a", 0.2109, 0, 0.5083], ["Y", "1b", 0.4946, 0.5, 0.136], ["Y", "1b", 0.7138, 0.5, 0.6379], ["Pd", "1a", 0.5113, 0, 0.8631], ["Pd", "1a", 0.7025, 0, 0.3581], ["Pd", "1b", 0.0041, 0.5, 0.2792], ["Pt", "1b", 0.2029, 0.5, 0.7787]], "relaxed_in": "r²SCAN", "starting_structure": "a calculated one from the Open Quantum Materials Database"}, "ground_state": {"method": "r²SCAN", "program": "our DFT code", "energy_above_hull_meV_per_atom": 0, "magnetic_order": "none"}, "notes_on_the_results": {"notes": ["By Löwdin's projections in our DFT code, Pt's d orbitals hold 9.05 electrons, and dxy + dx²−y² − (dxz + dyz)/2 − dz² is +0.03, with z along the axis of Vzz. These counts move charge from anions to cations, so they compare only between sites with like neighbours, and to about 0.03 electron. A positive imbalance makes Vzz more positive, but uneven p orbitals, which aren't counted, often outweigh it.", "The gradient at Pd1, Pd2, Pd3 and Pt is what is left of large parts that cancel. In our repeats of gradients over 0.3 × 10²¹ V/m² that passed our other checks, our DFT code's and VASP's sizes differed by over a quarter at 3 of 36 sites of Pd.", "At Y1, Y2, Y3, Y4, Pd1, Pd2 and Pd3, a coarser mesh of k-points may change the gradient by up to a quarter, or by 0.04 × 10²¹ V/m² where it is small.", "Where the asymmetry is near 1, Vzz's sign and axis say little."]}, "run_times": {"this_property": ["Our DFT code, r²SCAN single point with electric field gradients (8 atoms, 2,160 k-points): 78 s on 16 vCPUs (Intel Xeon).", "Our DFT code, r²SCAN single point with electric field gradients on a coarser k-mesh as a check (8 atoms, 1,008 k-points): 2.9 min on 4 vCPUs (Intel Xeon).", "Our DFT code, r²SCAN single point (8 atoms, 480 k-points): 22 s on 16 vCPUs (AMD EPYC).", "Together these used 38 vCPU-minutes."]}}